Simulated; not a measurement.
{"formula": "Hf2ZrGeO8", "space_group": "I-42m", "property": "dielectric response", "method": {"name": "r²SCAN perturbation theory, at 0 K", "program": "dft", "known_error": "In our tests against measurements, in r²SCAN, electronic permittivities under 5, in transition metals' compounds, were typically 10% off (4 crystals), and static ones from 20 to 40 were 16% off (20, mostly measured at room temperature)."}, "notes": ["The indices and the reflectance, at normal incidence, hold well below the gap and above the vibrations, and the polarisability is by Clausius and Mossotti's relation. A single permittivity is a mean over directions, and the single index and the reflectance follow from the mean electronic permittivity. The principal indices are listed lowest first, and the birefringence is their spread.", "Tensors have x along a and y in the plane of a and b, and a Born tensor is that of the atom at its site's listed position, with a row for each direction of the field. An element's sites are numbered in the structure's order.", "The listed frequencies are harmonic, at Γ and transverse, with each degenerate set given once. Stability away from Γ wasn't calculated.", "The static permittivity is for a cell that keeps its shape, so it leaves out any part from a piezoelectric strain.", "The values leave out spin–orbit coupling.", "The remaining notes are on the crystal's structure and ground state.", "The gap in r²SCAN is typically 20 to 30% too narrow, by our tests."], "values": {"static_permittivity": 23.3, "electronic_permittivity": 4.61, "ionic_permittivity": 18.6, "refractive_index": 2.15, "principal_refractive_indices": [2.099, 2.171, 2.171], "birefringence": 0.072, "reflectance_below_the_gap": 0.133, "electronic_polarisability_Å3_per_formula_unit": 17.0, "static_permittivity_tensor": [[27.2, 0, 0], [0, 27.2, 0], [0, 0, 15.4]], "electronic_permittivity_tensor": [[4.71, 0, 0], [0, 4.71, 0], [0, 0, 4.41]], "born_charges_e": [{"site": "Hf", "mean": 5.26, "tensor": [[5.63, 0.06, 0], [-0.06, 5.63, 0], [0, 0, 4.53]]}, {"site": "Zr", "mean": 5.26, "tensor": [[5.04, 0, 0], [0, 5.04, 0], [0, 0, 5.7]]}, {"site": "Ge", "mean": 3.81, "tensor": [[3.97, 0, 0], [0, 3.97, 0], [0, 0, 3.49]]}, {"site": "O1", "mean": -2.62, "tensor": [[-2.71, 0.81, -0.53], [0.81, -2.71, -0.53], [-0.45, -0.45, -2.43]]}, {"site": "O2", "mean": -2.28, "tensor": [[-2.36, -0.4, 0.03], [-0.4, -2.36, 0.03], [0.08, 0.08, -2.14]]}], "infrared_active_frequencies_cm-1": [115, 190, 193, 212, 252, 259, 286, 383, 423, 482, 497, 563, 566, 727, 754], "permittivity_that_each_adds": [7.27, 0.63, 0.24, 2.66, 1.47, 1.3, 0.86, 1.04, 0.45, 0.97, 0.07, 0.09, 1.52, 0.02, 0.05], "other_optical_frequencies_cm-1": [88, 175, 341, 347, 361, 611, 664, 721, 768], "highest_polar_longitudinal_frequency_cm-1": 795}, "structure": {"cell": {"a": 4.993, "c": 10.47}, "sites": [["Hf", "4d", 0, 0.5, 0.25], ["Zr", "2a", 0, 0, 0], ["Ge", "2b", 0, 0, 0.5], ["O", "8i", 0.1974, 0.1974, 0.1604], ["O", "8i", 0.2137, 0.2137, 0.4108]], "relaxed_in": "r²SCAN", "starting_structure": "a calculated one, made by putting other elements into a structure from the Materials Project or the Crystallography Open Database and relaxing it with the learned potential PET-OMat"}, "ground_state": {"method": "r²SCAN", "program": "dft", "energy_above_hull_meV_per_atom": 11, "magnetic_order": "none"}, "notes_on_the_results": {"notes": ["Of the 18.6 that the ions add to the mean permittivity, 7.27 comes from the vibration at 115 cm⁻¹ (kinetic energy 39% O, 37% Hf and 15% Zr), 2.66 from that at 212 cm⁻¹ (44% O, 23% Hf, 20% Ge and 13% Zr) and 1.52 from that at 566 cm⁻¹ (92% O). The polar vibrations' mean frequency, weighted by what each adds and taken over inverse squares, is 163 cm⁻¹.", "The lowest optical vibration's kinetic energy is 91% Hf, and the highest one's 100% O."]}, "run_times": {"this_property": ["r²SCAN DFPT Γ-point phonons, permittivity and Born charges with their ground state (12 atoms, 75 k-points, further k-points of its own for the field's response): 62 s on 4 vCPUs (Intel Xeon Platinum 8488C)."]}}